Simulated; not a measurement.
{"formula": "ZrRhIrSn", "space_group": "I-4m2", "property": "Mössbauer parameters", "of": {"nucleus": "119Sn"}, "method": {"name": "r²SCAN", "program": "dft", "known_error": "In our tests its isomer shifts missed 27 measured ones by 0.12 mm/s on average, and its splittings were typically a quarter off, and too large for tin(II)."}, "notes": ["The parameters are for atoms at rest. Velocities are for the γ ray of 23.87 keV. The splitting has the sign of eQVzz, for the excited level's tabulated quadrupole moment Q of −132 mb (Stone, IAEA, INDC(NDS)-0833, 2021).", "The isomer shift is against CaSnO₃ or SnO₂, from the density at the nucleus by a straight line that is fitted to the measured shifts of 27 sites. How well it ranks similar crystals hasn't been tested.", "Spin–orbit coupling is left out, which can move the gradients at and beside Ir and Sn. In our tests it moved some heavy elements' by next to nothing, and Bi's in Bi₂Se₃ by over half."], "values": {"sites": {"Sn": {"isomer_shift_mm_per_s": 1.35, "quadrupole_splitting_mm_per_s": -0.51, "Vzz_1e21_V_per_m2": 6.19, "asymmetry": 0, "Vzz_axis": "along c"}}}, "structure": {"cell": {"a": 4.245, "c": 7.557}, "sites": [["Zr", "2a", 0, 0, 0], ["Rh", "2c", 0, 0.5, 0.25], ["Ir", "2d", 0, 0.5, 0.75], ["Sn", "2b", 0, 0, 0.5]], "relaxed_in": "r²SCAN", "starting_structure": "a calculated one from the Alexandria database"}, "ground_state": {"method": "r²SCAN", "program": "dft", "energy_above_hull_meV_per_atom": 36, "magnetic_order": "none"}, "notes_on_the_results": {"notes": ["By Löwdin's projections, Sn's valence shell holds 1.30 s and 2.95 p electrons, of which the p orbital along the axis of Vzz holds 0.96 electrons, and the two across it 0.99 each on average. These counts move charge from anions to cations, so they compare only between sites with like neighbours, and to about 0.03 electron. In our tests an imbalance of under 0.2 electron followed the gradient poorly. In a few test crystals an s electron was worth about +3.6 mm/s of shift, and a p electron −0.4."]}, "run_times": {"this_property": ["r²SCAN single point with electric field gradients (4 atoms, 16,000 k-points): 27 s on 16 vCPUs (AMD EPYC).", "r²SCAN single point with electric field gradients (4 atoms, 19×19×19 k-mesh): 48 s on 4 vCPUs (AMD EPYC).", "r²SCAN single point (4 atoms, 3,456 k-points): 36 s on 4 vCPUs (AMD EPYC).", "Together these used 13 vCPU-minutes."]}}